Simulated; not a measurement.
{"formula": "Mg4AgZn2", "space_group": "R-3m", "property": "plasma frequency and Fermi velocity", "method": {"name": "r²SCAN", "program": "The DFT code and BoltzTraP2 26.3.1", "known_error": "In our tests on 28 metals, its plasma frequencies missed the measured ones by 13% in the median and were mostly too high, most of all in the magnets Fe and FeSn, at 1.7 and 2.6 times the measured."}, "notes": ["BoltzTraP2 interpolated the bands from 168 irreducible k-points. The sums over the Fermi surface are at 300 K, without spin–orbit coupling. The plasma frequency is Drude's, unscreened. All electrons are taken to have one mean free path λ, which isn't calculated. Correlations that make electrons heavier are left out."], "values": {"plasma_frequency_eV": 6.94, "rms_fermi_velocity_1e5_m_per_s": 10.7, "resistivity_times_mean_free_path_1e-16_ohm_m2": 11.5, "lowest_plasma_frequency_eV": 6.49, "highest_plasma_frequency_eV": 7.16, "resistivity_times_mean_free_path_along_best_axis_1e-16_ohm_m2": 10.7, "resistivity_times_mean_free_path_along_worst_axis_1e-16_ohm_m2": 13.4}, "structure": {"cell": {"a": 4.603, "c": 22.208}, "sites": [["Mg", "6c", 0, 0, 0.1281], ["Mg", "6c", 0, 0, 0.3792], ["Ag", "3a", 0, 0, 0], ["Zn", "6c", 0, 0, 0.2523]], "relaxed_in": "r²SCAN", "starting_structure": "a calculated one from the Alexandria database"}, "ground_state": {"method": "r²SCAN", "program": "dft", "energy_above_hull_meV_per_atom": 75, "magnetic_order": "none"}, "notes_on_the_results": {"notes": ["The plasma frequency is 7.16 eV in the ab plane and 6.49 along c, with a root mean square of 6.94. On their own k-mesh, these sums have 0.31 states per eV and atom at the Fermi level.", "The resistivity times λ is 10.7 × 10⁻¹⁶ Ω m² in the ab plane and 13.4 along c, with a harmonic mean of 11.5."]}, "run_times": {"this_property": ["r²SCAN single point with band energies, 2 runs (7 atoms, 392 k-points): 8 s (bands at 58 k-points) and 17 s (bands at 168 k-points) on 4 vCPUs (AMD EPYC).", "r²SCAN single point with band energies (7 atoms, 392 k-points, bands at 320 k-points): 10 s on 16 vCPUs (AMD EPYC).", "BoltzTraP2, band interpolation and Boltzmann transport, 2 runs (7 atoms, 5 bands): 11 s (168 irreducible k-points) and 13 s (58 irreducible k-points) on 4 vCPUs (AMD EPYC).", "Together these used 5.9 vCPU-minutes."]}}